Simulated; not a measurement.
{"material": "amorphous B₀.₆Si₀.₄O₁.₄₆N₀.₁₆ on 4H-SiC", "family": "amorphous insulators on GaN and silicon carbide", "design": {"channel": "4H-SiC", "host": "B", "guest": "Si", "share": 0.4, "nitrogen": 0.1}, "what": "one cell of amorphous B₀.₆Si₀.₄O₁.₄₆N₀.₁₆", "formula": "B30N8O73Si20", "method": "Quenched from the melt with the learned potential PET-MAD, which also gave the vibrations, and relaxed with its cell in r²SCAN (our DFT code). The gap with vibrations is from one snapshot, so its difference from the gap at rest is noisy. A gap is at Γ. It passes over one filled level for every 20 anions, and up to as many empty ones that are spread over fewer than ten atoms. The optical permittivity is from r²SCAN in VASP.", "check_against_measurements": {"summary": "Barriers for holes were compared with 18 photoemission values from three groups, mostly of simple oxides on GaN. A change of insulator within one group's values was 0.63 eV off, against 1.03 eV for predicting no change, but among the metal oxides alone it was hardly better than predicting no change. Barriers for electrons failed the same check (1.6 eV off, no better than no change), and oxynitrides, the interface's own dipole and the other properties are unchecked.", "properties": {"barrier for holes": {"bar": "missed, with an error in a change of 0.63 eV, where 0.5 was allowed and predicting no change gives 1.03", "least_change_taken_as_resolved": "0.65 eV"}}, "failed": {"barrier for electrons": "an error in a change of 1.63 eV, against a bar of 0.50 and 1.60 for predicting no change"}}, "known_limit": "Against 12 measured cases on GaN and SiC, ten of this method's conduction edges were within about 0.8 eV, as often high as low. MgO's was about 3 eV too low, and that of an oxide of Al and Ti 1.5 eV too high. So a change in the barrier for electrons between insulators was no better than predicting none.", "caveats": ["By our own rule, a cell is partly crystallised if its cations' strongest Bragg peak is over half a perfect crystal's. Glassy ones have 0.15 to 0.4 of it, and some lie between.", "The hybrid's gaps of these glasses can miss those of real films by about 2 eV either way. Silica's is 9.9 eV against a measured 8.9 (Afanas'ev and Stesmans, 2000), and MgO's barriers on GaN are 2.3 eV for holes and 0.1 for electrons, against a measured 1.2 and 2.8 (Supardan and colleagues, 2019)."], "quench_ps": 14.1, "partly_crystallised": false, "density_g_cm3": 1.932, "optical_permittivity_zz": 2.167, "gap_ev": {"r2scan": 6.032, "hse06": 6.962, "dielectric_dependent_pbe0": 9.597, "dielectric_dependent_pbe0_with_vibrations": 9.516}, "cations": {"B": {"anions_around": 2.9, "median_bond_angstrom": 1.369}, "Si": {"anions_around": 4.0, "median_bond_angstrom": 1.628}}, "largest_force_left_ev_angstrom": 0.053, "structure_from_learned_potential": {"lattice_angstrom": [[12.265, 0.0, 0.0], [0.0, 12.265, 0.0], [0.0, 0.0, 12.265]], "sites_fractional": [["O", 0.2781, 0.9605, 0.9237], ["O", 0.2441, 0.1658, 0.326], ["O", 0.8022, 0.0587, 0.8114], ["B", 0.1267, 0.4355, 0.2515], ["B", 0.8714, 0.9995, 0.2908], ["O", 0.1672, 0.7745, 0.9552], ["O", 0.11, 0.2637, 0.8197], ["O", 0.0497, 0.6502, 0.3906], ["B", 0.3009, 0.4103, 0.3592], ["O", 0.1089, 0.5036, 0.1648], ["B", 0.8613, 0.6882, 0.0224], ["O", 0.5931, 0.5369, 0.9661], ["O", 0.309, 0.2927, 0.9646], ["B", 0.4773, 0.6041, 0.166], ["O", 0.0424, 0.7097, 0.8065], ["O", 0.9075, 0.5297, 0.3522], ["Si", 0.786, 0.8073, 0.3759], ["Si", 0.2843, 0.6913, 0.583], ["O", 0.6961, 0.6037, 0.3293], ["B", 0.4684, 0.0972, 0.123], ["B", 0.6759, 0.0954, 0.0858], ["B", 0.2324, 0.3236, 0.0386], ["O", 0.5395, 0.333, 0.0191], ["Si", 0.469, 0.1309, 0.7665], ["O", 0.0991, 0.2368, 0.4323], ["O", 0.2251, 0.6568, 0.6965], ["B", 0.642, 0.0746, 0.4285], ["O", 0.7763, 0.63, 0.0468], ["O", 0.3873, 0.161, 0.6659], ["O", 0.7513, 0.4381, 0.456], ["O", 0.64, 0.8432, 0.6713], ["O", 0.9091, 0.2206, 0.8987], ["O", 0.775, 0.2575, 0.2385], ["O", 0.5566, 0.0386, 0.7303], ["O", 0.6509, 0.3162, 0.6757], ["O", 0.9563, 0.4614, 0.5479], ["O", 0.625, 0.7469, 0.9588], ["B", 0.3437, 0.9056, 0.6023], ["Si", 0.4922, 0.4556, 0.9984], ["Si", 0.4635, 0.4228, 0.5023], ["O", 0.0468, 0.6857, 0.5831], ["O", 0.651, 0.4056, 0.2674], ["B", 0.6271, 0.297, 0.7831], ["Si", 0.8834, 0.4346, 0.4413], ["N", 0.8952, 0.0289, 0.0054], ["O", 0.0488, 0.5254, 0.7258], ["O", 0.5776, 0.1111, 0.1345], ["N", 0.7637, 0.8129, 0.5175], ["O", 0.4692, 0.7424, 0.387], ["B", 0.5323, 0.8072, 0.945], ["O", 0.3384, 0.4264, 0.4634], ["Si", 0.0918, 0.6471, 0.7037], ["O", 0.2103, 0.6449, 0.484], ["N", 0.9463, 0.7441, 0.0], ["B", 0.2023, 0.1926, 0.4266], ["Si", 0.3922, 0.882, 0.1091], ["O", 0.4031, 0.6591, 0.2275], ["O", 0.976, 0.1302, 0.7127], ["Si", 0.6434, 0.639, 0.0331], ["O", 0.8266, 0.9326, 0.3652], ["O", 0.9252, 0.3146, 0.405], ["B", 0.854, 0.0025, 0.109], ["O", 0.1672, 0.4081, 0.0069], ["O", 0.6889, 0.7842, 0.2846], ["B", 0.3672, 0.0229, 0.9506], ["O", 0.6909, 0.1539, 0.3773], ["O", 0.2607, 0.8709, 0.1142], ["O", 0.5478, 0.3146, 0.5015], ["B", 0.1754, 0.3245, 0.7512], ["B", 0.6578, 0.6792, 0.258], ["O", 0.8816, 0.7235, 0.3457], ["O", 0.9337, 0.3421, 0.7237], ["B", 0.6641, 0.7875, 0.5773], ["Si", 0.6663, 0.2995, 0.9929], ["O", 0.4502, 0.799, 0.0213], ["O", 0.0579, 0.3508, 0.2742], ["O", 0.0909, 0.5788, 0.984], ["Si", 0.06, 0.6999, 0.9382], ["Si", 0.9148, 0.0171, 0.7484], ["O", 0.2623, 0.1837, 0.5201], ["B", 0.7803, 0.1749, 0.3112], ["B", 0.328, 0.3673, 0.8806], ["B", 0.4348, 0.7531, 0.2822], ["N", 0.5912, 0.6445, 0.1625], ["O", 0.3595, 0.341, 0.2932], ["O", 0.7275, 0.3661, 0.0912], ["O", 0.5912, 0.0026, 0.4751], ["Si", 0.9819, 0.2378, 0.7892], ["O", 0.6048, 0.7024, 0.5411], ["O", 0.4039, 0.4476, 0.9], ["O", 0.9131, 0.9617, 0.1944], ["B", 0.7162, 0.344, 0.2008], ["Si", 0.5022, 0.6517, 0.4786], ["O", 0.2805, 0.8223, 0.5661], ["B", 0.121, 0.4982, 0.0537], ["Si", 0.5411, 0.9078, 0.7299], ["O", 0.429, 0.8792, 0.668], ["N", 0.8879, 0.9346, 0.6465], ["O", 0.4043, 0.6396, 0.5664], ["Si", 0.017, 0.4193, 0.657], ["O", 0.9951, 0.9679, 0.8453], ["Si", 0.8244, 0.121, 0.9266], ["O", 0.2758, 0.3617, 0.7829], ["O", 0.2081, 0.4588, 0.3254], ["N", 0.4197, 0.0104, 0.0579], ["O", 0.1339, 0.3544, 0.65], ["O", 0.8699, 0.11, 0.3093], ["O", 0.4051, 0.0929, 0.8741], ["O", 0.4354, 0.8525, 0.2318], ["O", 0.6914, 0.3349, 0.8661], ["B", 0.0309, 0.2973, 0.3689], ["B", 0.1008, 0.6612, 0.4869], ["B", 0.9932, 0.9827, 0.956], ["O", 0.2254, 0.2748, 0.1385], ["Si", 0.1934, 0.8931, 0.0019], ["N", 0.5348, 0.5217, 0.4331], ["O", 0.441, 0.5162, 0.1061], ["O", 0.4909, 0.4259, 0.6348], ["O", 0.7436, 0.0204, 0.1327], ["O", 0.4065, 0.1641, 0.1852], ["N", 0.7098, 0.1644, 0.9967], ["O", 0.535, 0.2381, 0.8062], ["O", 0.0824, 0.9618, 0.019], ["B", 0.944, 0.6347, 0.3637], ["B", 0.3241, 0.116, 0.5845], ["O", 0.5238, 0.8723, 0.8563], ["O", 0.3144, 0.007, 0.5685], ["B", 0.568, 0.3463, 0.6092], ["Si", 0.6572, 0.4851, 0.3736], ["B", 0.8314, 0.8782, 0.5812], ["Si", 0.3086, 0.2339, 0.2333]]}, "structure_after_r2scan": {"lattice_angstrom": [[12.37, 0.294, -0.265], [0.294, 12.633, -0.108], [-0.265, -0.108, 11.928]], "sites_fractional": [["O", 0.2683, 0.9558, 0.9233], ["O", 0.241, 0.163, 0.3174], ["O", 0.8043, 0.0805, 0.8045], ["B", 0.1225, 0.4374, 0.2447], ["B", 0.8577, 0.9917, 0.2921], ["O", 0.1591, 0.7784, 0.9601], ["O", 0.1201, 0.2569, 0.8281], ["O", 0.0571, 0.6383, 0.3782], ["B", 0.3018, 0.4096, 0.3556], ["O", 0.0983, 0.5024, 0.1556], ["B", 0.8594, 0.6854, 0.0112], ["O", 0.5943, 0.5363, 0.9615], ["O", 0.3245, 0.2986, 0.9709], ["B", 0.4852, 0.6116, 0.165], ["O", 0.0476, 0.7083, 0.7971], ["O", 0.9051, 0.5344, 0.3582], ["Si", 0.7874, 0.8069, 0.3824], ["Si", 0.2896, 0.6929, 0.5903], ["O", 0.6928, 0.6123, 0.3402], ["B", 0.4645, 0.0939, 0.1149], ["B", 0.6707, 0.101, 0.0702], ["B", 0.241, 0.3288, 0.0362], ["O", 0.5458, 0.3439, 0.0267], ["Si", 0.4634, 0.1197, 0.7753], ["O", 0.0963, 0.237, 0.4223], ["O", 0.233, 0.6443, 0.697], ["B", 0.637, 0.0833, 0.4351], ["O", 0.7765, 0.6323, 0.0374], ["O", 0.3899, 0.1456, 0.6621], ["O", 0.756, 0.4461, 0.463], ["O", 0.6481, 0.841, 0.6865], ["O", 0.9197, 0.2217, 0.9091], ["O", 0.7628, 0.2563, 0.2434], ["O", 0.5555, 0.0268, 0.755], ["O", 0.6336, 0.2771, 0.6712], ["O", 0.9576, 0.4577, 0.5561], ["O", 0.6138, 0.7406, 0.9493], ["B", 0.3398, 0.9052, 0.6037], ["Si", 0.4963, 0.4621, 0.9966], ["Si", 0.4708, 0.4314, 0.4991], ["O", 0.0551, 0.6682, 0.5746], ["O", 0.6578, 0.4194, 0.2668], ["B", 0.6135, 0.2774, 0.7838], ["Si", 0.8851, 0.4395, 0.4435], ["N", 0.8931, 0.0339, 0.0075], ["O", 0.0669, 0.5197, 0.7308], ["O", 0.5681, 0.1194, 0.1036], ["N", 0.7602, 0.817, 0.5253], ["O", 0.4762, 0.7483, 0.4004], ["B", 0.518, 0.7991, 0.9392], ["O", 0.3458, 0.4407, 0.4576], ["Si", 0.1015, 0.6368, 0.701], ["O", 0.221, 0.6592, 0.477], ["N", 0.9418, 0.7373, 0.9894], ["B", 0.1985, 0.1898, 0.4189], ["Si", 0.393, 0.8815, 0.1131], ["O", 0.4161, 0.6658, 0.2329], ["O", 0.9764, 0.1409, 0.7122], ["Si", 0.6437, 0.6382, 0.0264], ["O", 0.8235, 0.9281, 0.3714], ["O", 0.9252, 0.3243, 0.396], ["B", 0.8435, 0.9998, 0.1035], ["O", 0.1809, 0.4166, 0.0009], ["O", 0.6939, 0.7836, 0.2827], ["B", 0.3568, 0.0154, 0.9496], ["O", 0.6743, 0.152, 0.3683], ["O", 0.2633, 0.873, 0.1196], ["O", 0.5469, 0.319, 0.4864], ["B", 0.1803, 0.3125, 0.7558], ["B", 0.6613, 0.6823, 0.2589], ["O", 0.8866, 0.724, 0.3612], ["O", 0.9437, 0.3515, 0.7426], ["B", 0.6708, 0.785, 0.5899], ["Si", 0.6685, 0.3057, 0.9939], ["O", 0.4453, 0.7962, 0.0228], ["O", 0.0558, 0.3592, 0.269], ["O", 0.1012, 0.5846, 0.9767], ["Si", 0.0601, 0.7016, 0.9337], ["Si", 0.9147, 0.0337, 0.7435], ["O", 0.2581, 0.1755, 0.5164], ["B", 0.7651, 0.1704, 0.3091], ["B", 0.3371, 0.3648, 0.8809], ["B", 0.4432, 0.7575, 0.2906], ["N", 0.597, 0.647, 0.1592], ["O", 0.3557, 0.3295, 0.299], ["O", 0.7364, 0.3705, 0.092], ["O", 0.5968, 0.0206, 0.4956], ["Si", 0.9895, 0.2408, 0.7986], ["O", 0.6162, 0.6983, 0.558], ["O", 0.4067, 0.446, 0.8948], ["O", 0.8955, 0.951, 0.1937], ["B", 0.7184, 0.3495, 0.2031], ["Si", 0.5104, 0.6565, 0.4915], ["O", 0.2761, 0.8207, 0.597], ["B", 0.1257, 0.5027, 0.0463], ["Si", 0.5399, 0.9024, 0.7298], ["O", 0.4463, 0.8883, 0.6343], ["N", 0.8864, 0.9523, 0.6382], ["O", 0.4129, 0.6475, 0.5768], ["Si", 0.0226, 0.4169, 0.6672], ["O", 0.995, 0.9809, 0.845], ["Si", 0.8296, 0.1322, 0.9283], ["O", 0.2809, 0.3491, 0.7818], ["O", 0.2088, 0.4579, 0.3164], ["N", 0.4155, 0.0034, 0.0582], ["O", 0.1316, 0.3407, 0.653], ["O", 0.8517, 0.1005, 0.3076], ["O", 0.3865, 0.0864, 0.873], ["O", 0.442, 0.8533, 0.239], ["O", 0.678, 0.3309, 0.8599], ["B", 0.0293, 0.3042, 0.3608], ["B", 0.1114, 0.6563, 0.4768], ["B", 0.9918, 0.9897, 0.9595], ["O", 0.2246, 0.2757, 0.1321], ["Si", 0.1899, 0.8931, 0.005], ["N", 0.5406, 0.5288, 0.4411], ["O", 0.4459, 0.5279, 0.1029], ["O", 0.4952, 0.4168, 0.6356], ["O", 0.7319, 0.018, 0.1149], ["O", 0.406, 0.1574, 0.1852], ["N", 0.7157, 0.1753, 0.9973], ["O", 0.5268, 0.224, 0.818], ["O", 0.08, 0.9631, 0.0271], ["B", 0.9475, 0.6323, 0.3671], ["B", 0.3168, 0.1061, 0.5842], ["O", 0.4966, 0.8571, 0.8459], ["O", 0.2938, 0.0015, 0.5749], ["B", 0.5629, 0.3308, 0.6025], ["Si", 0.6606, 0.4953, 0.3782], ["B", 0.8241, 0.8908, 0.5835], ["Si", 0.3073, 0.2284, 0.2306]]}, "run_times": ["r²SCAN and HSE06 on the channel's crystal in our DFT code (8 atoms): 8 s on 16 vCPUs (Intel Xeon).", "melt, quench and vibrations of the glass with PET-MAD, 6 runs (131 atoms): 1,328 to 3,482 s each on 4 vCPUs (AMD EPYC, Intel Xeon).", "r²SCAN relaxation of the glass in our DFT code, 6 runs (131 atoms): 194 to 590 s each on 16 vCPUs (Intel Xeon).", "levels of the glass in our DFT code, once with HSE06 and twice with dielectric-dependent PBE0, 6 runs (131 atoms): 362 to 572 s each on 16 vCPUs (Intel Xeon).", "melt and quench of the insulator on the channel with PET-MAD, 10 runs (297 atoms): 783 to 3,584 s each on 16 vCPUs (AMD EPYC, Intel Xeon).", "r²SCAN relaxation of the stack in our DFT code, 10 runs (393 atoms): 177 to 588 s each on 16 vCPUs (Intel Xeon)."]}